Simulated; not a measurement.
{"formula": "Ca4Bi2O", "space_group": "I4/mmm", "property": "Raman spectrum", "method": {"name": "harmonic modes at Γ, from force constants by displacements in r²SCAN+rVV10, and Born charges and Raman tensors by perturbation theory in r²SCAN, with Placzek's formula for a powder's areas at 532 nm and 300 K, off resonance", "program": "The DFT code, with our own scripts for the modes, their symmetries and their areas", "known_error": "In our tests on 40 insulators, half of 110 measured Raman lines were met within 1.4%, and nine in ten within 7%; the line of largest area was the one that is measured strongest in 8 of 10 crystals (whose spectra we took from memory), and no efficiency was set against a measured one."}, "notes": ["Strongest means of largest area. Widths aren't calculated, and a narrow line may stand taller.", "The vibrations are calculated without spin–orbit coupling, which can shift them with such heavy atoms.", "The remaining notes are on the crystal's structure and ground state.", "Without spin–orbit coupling, the gap in r²SCAN+rVV10 of a compound of Pb, Bi or Po can be far wider than the real one, as it is in PbTe and Bi₂Te₃.", "With spin–orbit coupling a gap in r²SCAN+rVV10 is usually too narrow, so it needn't be nearer the real one than the gap without."], "caution": "Some of these results are doubtful; see the notes after them.", "values": {"lines_allowed_by_symmetry": 4, "strongest_line_cm-1": 163, "strongest_line_percent_of_area": 49, "strongest_line_efficiency_1e-9_per_cm_per_sr": 1200, "total_efficiency_1e-9_per_cm_per_sr": 2500, "lines": [{"frequency_cm-1": 63, "symmetry": "Eg", "area_percent_of_strongest": 28, "kinetic_energy_and_motion": "Bi 93%"}, {"frequency_cm-1": 92, "symmetry": "A1g", "area_percent_of_strongest": 42, "kinetic_energy_and_motion": "Bi 98%"}, {"frequency_cm-1": 150, "symmetry": "Eg", "area_percent_of_strongest": 36, "kinetic_energy_and_motion": "Ca 93%"}, {"frequency_cm-1": 163, "symmetry": "A1g", "area_percent_of_strongest": 100, "kinetic_energy_and_motion": "Ca 98%"}], "optical_modes_by_where_symmetry_allows_them": {"Raman": "2A1g + 2Eg", "infrared": "3A2u + 4Eu", "neither Raman nor infrared": "B2u"}, "mean_electronic_permittivity": 8.69}, "structure": {"cell": {"a": 4.714, "c": 16.432}, "sites": [["Ca", "4c", 0, 0.5, 0], ["Ca", "4e", 0, 0, 0.1632], ["Bi", "4e", 0, 0, 0.3594], ["O", "2a", 0, 0, 0]], "relaxed_in": "r²SCAN+rVV10", "starting_structure": "a calculated one from the Open Quantum Materials Database"}, "ground_state": {"method": "r²SCAN+rVV10", "program": "dft", "energy_above_hull_meV_per_atom": 0, "magnetic_order": "none"}, "notes_on_the_results": {"notes": ["In the vibration at 163 cm⁻¹, with the largest move of an atom taken as 0.1 Å, the first-order changes of length include 0.00 to +0.10 Å for Ca–O (2.36 to 2.68 Å long, and changing most at 2.68) and −0.11 to +0.01 Å for Ca–Bi (3.22 to 3.35 Å long, and changing most at 3.22).", "For the three strongest lines, the sites with at least 15% of the kinetic energy are: Ca2 (98%) in the A1g line at 163 cm⁻¹; Bi (98%) in the A1g line at 92 cm⁻¹; Ca2 (93%) in the Eg line at 150 cm⁻¹. An element's sites are numbered in the structure's order.", "With a least direct gap of only 1.44 eV in r²SCAN+rVV10, the Raman strengths are rough, and in our test a gap of 1.2 eV gave ZnO the wrong strongest line. They grow fast as a gap narrows, so any error in the gap shows in them, and a laser of 2.33 eV that is near the real gap, or above it, gives other strengths, by resonance.", "A separate calculation of its harmonic spectrum, by frozen waves, found no imaginary mode at its own wavevectors.", "The remaining notes are on the crystal's structure and ground state.", "The crystal's relaxation began in space group I4mm with 7 atoms in the primitive cell, and ended within 0.03 Å of the higher symmetry of space group I4/mmm."]}, "run_times": {"this_property": ["r²SCAN+rVV10 finite-difference Γ-point phonons with their ground state, 2 runs (7 atoms): 65 s (147 k-points) and 2.3 min (512 k-points) on 16 vCPUs (AMD EPYC).", "r²SCAN DFPT permittivity and Born charges with their ground state (7 atoms, 147 k-points, 1,176-point k-mesh for the density and further k-points of its own for the field's response): 68 s on 16 vCPUs (AMD EPYC).", "r²SCAN DFPT Raman tensors and χ⁽²⁾ with their ground state (7 atoms, 5×5×5 k-mesh, 15×15×15 k-mesh for the density and further k-points of its own for the field's response): 7.2 min on 16 vCPUs (AMD EPYC).", "Together these used 3.1 vCPU-hours."]}}